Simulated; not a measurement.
{"formula": "Sc2Zr2CBi2", "space_group": "I4/mmm", "property": "relaxed structure and formation energy", "method": {"name": "r²SCAN", "program": "dft", "known_error": "On compounds other than oxides and halides in our tests, it missed measured formation enthalpies by 0.06 eV per atom and volumes by 1.6% on average. Its competing phases and elements may have used any of our builds. Put on one zero, their energies agreed within 0.13 meV per atom in nine of ten, but about one magnetic run in fifty ended in another state."}, "notes": ["A learned potential took the relaxation's first steps, and DFT finished it. No distortion of lower symmetry was looked for, except any that an order of spins or orbitals brings, so the crystal may be unstable against one.", "The values with spin–orbit coupling rest on a further run, with no atom moved. All the others leave it out. In our tests on four compounds of Pb, formation energies lay 0.12 eV per atom below measured enthalpies on average without the coupling, and 0.03 below with it.", "The hull is built from a list of measured and predicted phases of these elements, in the same method. Most of those were relaxed by a learned potential and then loosely by DFT, which in a few left the potential's cell as it was.", "In our tests the cohesive energies of 22 transition metals missed by 0.4 eV per atom on average, and a compound carries its elements' errors in proportion.", "Without spin–orbit coupling, which lowers free atoms of Tl, Pb, Bi and Po, the cohesive energy is too high.", "The states at the Fermi level are averaged over about 0.1 eV.", "Our list of phases has no other structure of this formula, so none was compared."], "structure": {"cell": {"a": 4.512, "c": 15.277}, "sites": [["Sc", "4e", 0, 0, 0.1501], ["Zr", "4c", 0, 0.5, 0], ["C", "2a", 0, 0, 0], ["Bi", "4e", 0, 0, 0.3512]], "relaxed_in": "r²SCAN", "before_relaxation": {"source": "a calculated one from the Alexandria database", "space_group": "I4/mmm", "cell": {"a": 4.535, "c": 15.359}, "sites": [["Sc", "4e", 0, 0, 0.1489], ["Zr", "4c", 0, 0.5, 0], ["C", "2a", 0, 0, 0], ["Bi", "4e", 0, 0, 0.3511]]}}, "values": {"formation_energy_eV_per_atom": -0.693, "energy_above_hull_meV_per_atom": 114, "cohesive_energy_eV_per_atom": 5.21, "band_gap_eV": 0.0, "states_at_fermi_level_per_eV_per_atom": 0.73, "unenhanced_sommerfeld_coefficient_mJ_per_K2_per_mol_of_atoms": 1.73, "density_g_per_cm3": 7.5, "volume_Å3_per_atom": 22.21, "magnetic_order": "none", "formation_energy_with_spin_orbit_eV_per_atom": -0.669, "band_gap_with_spin_orbit_eV": 0.0, "states_at_fermi_level_with_spin_orbit_per_eV_per_atom": 0.66, "dimensions_of_bonding": 3, "is_polar": false, "nearest_neighbours_Å": {"Zr–C": 2.26, "Sc–C": 2.29, "Sc–Bi": 3.07}, "neighbours": {"Sc": "1 C at 2.29 Å, 5 Bi (1 at 3.07 and 4 at 3.19 Å) and 4 Zr at 3.22 Å", "Zr": "2 C at 2.26 Å (180° apart), 4 Zr at 3.19 Å, 4 Bi at 3.20 Å and 4 Sc at 3.22 Å", "C": "4 Zr at 2.26 Å and 2 Sc at 2.29 Å [CZr₄Sc₂ octahedron]", "Bi": "5 Sc (1 at 3.07 and 4 at 3.19 Å) and 4 Zr at 3.20 Å"}, "lowest_mixture_of_other_formulas": [{"formula": "ScBi", "space_group": "P6_3/mmc", "share_of_atoms": 0.5, "formation_energy_eV_per_atom": -0.85, "structure_is_from": "our own calculations"}, {"formula": "Zr3C2", "space_group": "Fddd", "share_of_atoms": 0.357, "formation_energy_eV_per_atom": -0.885, "structure_is_from": "OQMD"}, {"formula": "ScZr2Bi", "space_group": "Cmcm", "share_of_atoms": 0.143, "formation_energy_eV_per_atom": -0.455, "structure_is_from": "Alexandria"}], "energy_above_that_mixture_meV_per_atom": 114}, "notes_on_the_results": {"notes": ["The formation energy is relative to hcp Sc (ferromagnetic in r²SCAN, unlike the real metal; the moments lower that metal by about 40 meV per Sc atom), ω-Zr (lower in r²SCAN than its usual form), graphite and rhombohedral Bi.", "No lower state came from starting with parallel or opposed spins."]}, "run_times": {"relaxation_and_ground_state": ["The learned potential PET-MAD, first guess at the structure, which DFT may not use (7 atoms): 14 s on 4 vCPUs (AMD EPYC).", "r²SCAN single point, 15 runs: from 9 s (7 atoms, 256 k-points, light settings) to 39 s (14 atoms, 128 k-points, spin-polarised, light settings) on 4 vCPUs (Intel Xeon), summing to 5.2 min.", "r²SCAN single point, 2 runs (14 atoms, 128 k-points, spin-polarised, light settings): 21 to 27 s each on 16 vCPUs (Intel Xeon).", "r²SCAN relaxation (7 atoms, 243 k-points, 5 steps): 15 s on 4 vCPUs (Intel Xeon).", "r²SCAN single point with band energies (7 atoms, 288 k-points, bands at 172 k-points): 22 s on 4 vCPUs (Intel Xeon).", "r²SCAN single point with density of states (7 atoms, 147 k-points, 1,176-point k-mesh for the density of states): 24 s on 4 vCPUs (Intel Xeon).", "r²SCAN+SOC single point with density of states (7 atoms, 147 k-points, 1,176-point k-mesh for the density of states): 33 s on 16 vCPUs (Intel Xeon).", "Together these used 47 vCPU-minutes."]}}